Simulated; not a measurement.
{"series": "Reduction of M(VII) with only water's ligands, at a net charge of 0, to M(VI), with no proton", "what_changes": "the element M", "about": "These values are gathered from the members' own records, and the series may have further members that aren't given here. A pair of members is compared in the methods that have both. The methods disagree on it if two put it in opposite orders, each by more than any stated margin, and it's otherwise too close to tell if one is within that margin. Signs are counted likewise. A percentage is null where the mean size is within the margin. Agreement between methods doesn't show that they're right.", "quantities": [{"quantity": "standard potential against the hydrogen electrode, in V, with no outer waters", "methods_and_checks": ["Single points in def2-TZVPD and SMD water, with any CCSD(T) in a local approximation (DLPNO) and near its basis limit, on B3LYP-D4's structures and vibrations of the lowest forms that a learned potential proposed, at 25 °C. Each species' form was chosen by ωB97M-V, allowing for outer waters, and so needn't be its lowest without them, or in another method. Against 76 potentials that were measured, or follow from measured constants, ωB97M-V's values with no outer waters were 0.47 V off on average (83% of their mean size), with a mean error of +0.43. The other methods' average misses were: PBE0-D3(BJ) 0.36, r²SCAN-D4 0.27, LC-ωPBE-D3(BJ) 0.44, CCSD(T) 0.29 (on 12). Between like-charged cases that differ only in the ion or the ligand, the 104 changes were off by 29% of their measured mean size, and 99% of the 83 of 0.2 V or more had the right sign. Within one oxidation state, the 46 changes were off by 18% of their measured mean size, and 100% of the 35 of 0.2 V or more had the right sign. The check of ωB97M-V, whose marks were 0.3 V, 50% and 85%, was missed."], "members": [{"member": "Mn", "note": "[MnO₃(OH)] + e⁻ ⇌ [MnO₃(OH)]⁻. Its record lists a doubt.", "ωB97M-V": 2.16, "PBE0-D3(BJ)": 1.89, "r²SCAN-D4": 1.34, "LC-ωPBE-D3(BJ)": 1.94}, {"member": "Ru", "note": "[RuO₃(OH)(H₂O)] + e⁻ ⇌ [RuO₃(OH)(H₂O)]⁻. Its record lists a doubt.", "ωB97M-V": 1.56, "PBE0-D3(BJ)": 1.24, "r²SCAN-D4": 0.89, "LC-ωPBE-D3(BJ)": 1.45}], "agreement": {"margin": 0.05, "all methods": {"on_each_member's_sign": {"agree": 2, "disagree": 0}, "on_each_pair's_order": {"agree": 1, "disagree": 0}}, "PBE0-D3(BJ) against ωB97M-V": {"on_each_member's_sign": {"agree": 2, "disagree": 0}, "on_each_pair's_order": {"agree": 1, "disagree": 0}, "mean_difference": -0.295, "mean_absolute_difference_as_percent_of_the_mean_size": 15.9, "mean_absolute_difference_in_changes_between_members_as_percent_of_their_mean_size": 8.3}, "r²SCAN-D4 against ωB97M-V": {"on_each_member's_sign": {"agree": 2, "disagree": 0}, "on_each_pair's_order": {"agree": 1, "disagree": 0}, "mean_difference": -0.745, "mean_absolute_difference_as_percent_of_the_mean_size": 40.1, "mean_absolute_difference_in_changes_between_members_as_percent_of_their_mean_size": 25.0}, "LC-ωPBE-D3(BJ) against ωB97M-V": {"on_each_member's_sign": {"agree": 2, "disagree": 0}, "on_each_pair's_order": {"agree": 1, "disagree": 0}, "mean_difference": -0.165, "mean_absolute_difference_as_percent_of_the_mean_size": 8.9, "mean_absolute_difference_in_changes_between_members_as_percent_of_their_mean_size": 18.3}}}]}